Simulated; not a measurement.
{"material": "amorphous Si₃N₄", "defect": "Be in place of Si", "method": "These results are calculated by density functional theory, in the hybrid HSE06 unless a key names another functional. The film is modelled by 6 periodic cells, with no surface, which were chosen from 32 for a low energy, a wide gap and few dangling bonds. First learned NEP potentials quenched them from the melt at about 20 K/ps and a chosen density, with springs against gas molecules, and the learned PET-MAD-S 1.6 annealed those. r²SCAN then aged each by keeping whichever of over 100 local disturbances lowered it, and r²SCAN+rVV10 relaxed it to zero stress. Plain r²SCAN then relaxed its atoms once more. Each site is a random Si atom of a cell. The film only relaxes about the defect, and isn't melted or annealed with it, so an impurity that was there during growth may be bonded otherwise. Our plane-wave PAW DFT code relaxed each charge at fixed volume and spin, first in r²SCAN (500 eV) from distorted starts and from the neighbouring charges' structures, and then in HSE06 (450 eV) from the best of those, at Γ. Spin–orbit coupling and zero-point motion are left out. Charged cells have Kumagai and Oba's correction, and vertical levels that of Gake et al., both in our own code, with the film's dielectric constants from perturbation theory in r²SCAN, at Γ in one to three of its cells.", "known_error": "In our tests, mostly on vacancies, H and main-group guests in oxides and nitrides, a site's thermodynamic level in HSE06 moved by 0.05 eV in VASP at the same structures (root mean square), by 0.2 in a cell four times as large, and by 0.2 with 60% more starts, which moved a mean of six sites by 0.1. Most hardly moved, and a few by 1 eV or more. Those starts moved HSE06's vertical levels by 0.4 eV, and formation energies in both HSE06 and r²SCAN by 0.2, apart from two sites in Si₃N₄. Where we compared them, HSE06's gaps of such cells lay from about 1.5 eV under measured ones (SiO₂ and AlN) to about 1 over (Nb₂O₅), so whether a level near an edge is in a real film's gap isn't settled.", "check_against_measurements": "We found no measured level of an identified defect in an amorphous nitride. In HSE06, eleven vertical levels in amorphous oxides were 0.9 eV from measured absorption, photoemission and detrapping energies (root mean square), which misses our bar of 0.6, though an absorption also has the attraction that these leave out. The error in a change was 1.2 eV, against 2.1 for predicting none. HSE06's thermodynamic levels in two silicate glasses failed against redox potentials in melts: under 80% of pairs were in order, and changes were worse than predicting none. A melt compensates each charge and these cells don't, and the errors follow the defect's charge, by about 1 eV for each unit.", "definitions": "A level is the Fermi level at which two relaxed charges are equal in energy, whatever barrier lies between them. A vertical level keeps the atoms of its first charge, and has no attraction between electron and hole. Each method's edges are its own highest filled and lowest empty levels of the same cell with nothing added. They can be tail states, and they and the film's own traps can lie on the miscoordinated atoms that a fast quench leaves. U is the level at which a charge gains an electron less that at which it loses one. It is given only at sites where every carrier is on or beside the defect, and the spin on the Be changes in both steps with no bond between anions made or broken, so its mean needn't be the difference of the mean levels. A carrier counts as spread if under about half of it lies in a sphere of 15 atoms' volume. So small a cell can't hold a shallow, hydrogen-like state. A state with no unpaired electron is spin-restricted. Each method has its own state of each charge, which is the lowest that it found, except that one with a spread carrier has to be 0.7 eV lower to count, and one with a carrier trapped elsewhere 0.5 eV. Charges that weren't tried can be lower, as the film itself can trap further carriers. A bond is any contact within 0.45 Å of the covalent radii's sum that no third atom bridges at over 80°. Formation energies have the Fermi level at the method's own valence edge, and exchange atoms with hcp Be and Si. They leave out what the glass itself gained, where undoing the defect shows a gain. If the Be held all the change, its formal valence would be the charge plus 4. An atom's spin or share is that in its Voronoi cell.", "charges_tried": ["0", "−1", "−2"], "site": "6 of 6", "place_angstrom": [2.92, 1.78, 3.28], "bonds_of_the_Si_that_was_there_in_r2scan": "N at 1.71, N at 1.71, N at 1.71, N at 1.78 Å", "the_host_cells_atoms_by_number_of_bonds_in_r2scan": {"N": {"2": 1, "3": 60, "4": 3}, "Si": {"4": 46, "5": 2}}, "structure_before_relaxing_made_from_the_r2scan_host": {"lattice_angstrom": [[10.866, -0.088, 0.295], [-0.088, 10.494, 0.04], [0.295, 0.04, 10.724]], "positions_angstrom": {"N1": [0.56, 8.47, 8.02], "N2": [6.77, 1.31, 4.65], "N3": [5.46, 4.02, 6.15], "N4": [11.08, 0.32, 6.67], "N5": [6.6, 5.44, 7.87], "N6": [0.58, 2.93, 6.94], "N7": [1.44, 10.17, 0.39], "N8": [7.88, 6.0, 10.3], "N9": [8.5, 2.17, 2.71], "N10": [9.16, 0.1, 4.57], "N11": [7.4, 5.54, 5.11], "N12": [8.8, 4.0, 6.97], "N13": [10.14, 1.67, 0.5], "N14": [2.56, 9.46, 6.2], "N15": [0.53, 8.18, 5.36], "N16": [10.78, 8.97, 2.85], "N17": [2.85, 3.93, 5.92], "N18": [7.27, 5.29, 2.46], "N19": [3.77, 9.6, 8.88], "N20": [6.74, 8.08, 8.52], "N21": [9.9, 2.83, 4.82], "N22": [2.49, 5.02, 10.79], "N23": [3.82, 8.86, 0.98], "N24": [2.73, 0.16, 2.77], "N25": [8.17, 10.1, 2.03], "N26": [4.64, 6.51, 2.17], "N27": [5.17, 9.72, 3.69], "N28": [9.37, 2.07, 8.68], "N29": [5.74, 4.02, 1.01], "N30": [5.74, 1.39, 2.04], "N31": [5.2, 10.49, 7.02], "N32": [3.22, 2.82, 1.86], "N33": [2.08, 2.42, 10.16], "N34": [2.97, 1.57, 7.5], "N35": [4.16, 4.04, 8.75], "N36": [0.48, 3.46, 2.01], "N37": [10.99, 0.88, 2.86], "N38": [0.36, 0.39, 8.91], "N39": [8.87, 3.8, 0.54], "N40": [10.94, 6.4, 10.22], "N41": [3.0, 8.14, 3.52], "N42": [2.31, 6.0, 8.01], "N43": [2.71, 6.46, 5.18], "N44": [4.73, 4.79, 3.91], "N45": [5.19, 7.09, 4.96], "N46": [8.89, 6.88, 6.83], "N47": [2.33, 7.55, 10.11], "N48": [9.02, 7.32, 1.6], "N49": [9.65, 6.61, 4.09], "N50": [7.03, 9.1, 5.88], "N51": [7.68, 1.71, 10.8], "N52": [6.64, 2.66, 8.36], "N53": [9.05, 9.47, 7.54], "N54": [0.88, 6.53, 1.98], "N55": [0.31, 5.39, 5.89], "N56": [9.08, 8.6, 9.98], "N57": [6.46, 8.27, 0.68], "N58": [6.57, 10.36, 9.38], "N59": [4.82, 1.87, 10.21], "N60": [4.96, 6.52, 9.99], "N61": [7.26, 7.85, 3.43], "N62": [4.25, 1.96, 4.33], "N63": [1.7, 2.18, 4.42], "N64": [8.2, 1.24, 6.52], "Si65": [0.89, 9.34, 6.56], "Si66": [2.95, 9.13, 10.43], "Si67": [10.32, 6.74, 5.67], "Si68": [1.88, 3.47, 0.88], "Si69": [6.73, 0.32, 6.06], "Si70": [2.07, 5.41, 6.33], "Si71": [3.76, 9.37, 2.68], "Si72": [5.75, 5.49, 5.22], "Si73": [10.85, 1.45, 8.01], "Si74": [4.27, 3.53, 5.05], "Si75": [6.41, 1.53, 9.67], "Si76": [9.79, 2.87, 1.7], "Si77": [5.62, 3.99, 7.84], "Si78": [1.17, 6.35, 0.41], "Si79": [3.48, 2.45, 9.13], "Si80": [1.11, 10.22, 2.11], "Si81": [9.62, 10.22, 3.07], "Si82": [3.46, 5.54, 9.41], "Si83": [9.39, 6.96, 10.65], "Si84": [1.24, 7.14, 8.8], "Si85": [5.44, 9.52, 8.44], "Si86": [6.53, 6.42, 9.26], "Si87": [8.01, 6.3, 3.68], "Si88": [8.48, 1.75, 4.43], "Si89": [5.54, 5.07, 2.37], "Si90": [7.44, 4.7, 0.83], "Si91": [7.69, 8.43, 1.91], "Si92": [6.12, 8.46, 4.52], "Si93": [4.84, 7.47, 0.77], "Si94": [11.19, 2.34, 3.77], "Si95": [7.95, 5.44, 6.74], "Si96": [9.18, 2.37, 10.31], "Si97": [10.43, 7.3, 2.68], "Si98": [4.79, 2.54, 1.08], "Si99": [10.35, 3.78, 6.24], "Si100": [3.87, 6.66, 3.83], "Si101": [8.17, 2.56, 7.61], "Si102": [7.41, 8.99, 9.97], "Si103": [7.93, 8.29, 7.11], "Si104": [7.45, 1.14, 1.7], "Si105": [10.16, 9.35, 8.9], "Si106": [2.25, 8.09, 5.03], "Si107": [3.48, 10.44, 7.3], "Si108": [5.49, 0.96, 3.66], "Si109": [2.04, 2.47, 6.17], "Si110": [0.99, 1.05, 10.33], "Si111": [9.46, 0.06, 6.2], "Be112": [2.92, 1.78, 3.28]}}, "gap_in_hse06_ev": 3.91, "gap_in_r2scan_ev": 3.02, "levels": [{"charges": "0/−1", "above_valence_edge_in_hse06_ev": 0.59, "below_conduction_edge_in_hse06_ev": 3.32, "above_valence_edge_in_r2scan_ev": 0.05, "notes_on_hse06": ["Here a carrier lies mainly on the film's atoms beyond the defect's first neighbours at charge 0, in a trap that the film has anyway or that the defect made."]}, {"charges": "−1/−2", "above_valence_edge_in_hse06_ev": 0.96, "below_conduction_edge_in_hse06_ev": 2.95, "above_valence_edge_in_r2scan_ev": 0.55, "notes_on_hse06": ["Here the spin changes on the atoms beside the Be, and hardly on the Be itself."]}], "vertical_levels": [{"from_charge": "−1", "to_charge": "−2", "above_valence_edge_in_hse06_ev": 1.95, "below_conduction_edge_in_hse06_ev": 1.96}], "states_in_hse06": [{"charge": "0", "unpaired_electrons": 2, "carriers": "some trapped elsewhere in the film", "lowest_of_the_charges_tried_at_fermi_levels": "below 0.59 eV", "formation_energy_in_r2scan_ev": 2.64, "bonds_of_the_added_Be": "N at 1.66, N at 1.68, N at 1.76, N at 1.85 Å", "atoms_with_most_spin": [{"atom": "N54", "spin": 0.76, "from_the_added_atom_angstrom": 5.4, "bonds": "Si at 1.68, Si at 1.70 Å"}, {"atom": "N63", "spin": 0.65, "from_the_added_atom_angstrom": 1.8, "bonds": "Si at 1.72, Be at 1.76, Si at 1.79 Å"}, {"atom": "N17", "spin": 0.2, "from_the_added_atom_angstrom": 3.3, "bonds": "Si at 1.70, Si at 1.75, Si at 1.76 Å"}], "other_minima": [{"uncorrected_energy_over_this_in_hse06_ev": 0.27, "unpaired_electrons": 2}, {"uncorrected_energy_over_this_in_hse06_ev": 0.87, "unpaired_electrons": 0}], "unpaired_electrons_tried_in_either_method": [0, 2], "starts": {"HSE06": 4, "r²SCAN": 16}, "largest_force_ev_per_angstrom": 0.026}, {"charge": "−1", "unpaired_electrons": 1, "carriers": "on or beside the defect", "lowest_of_the_charges_tried_at_fermi_levels": "above 0.59 eV and below 0.96 eV", "formation_energy_in_r2scan_ev": 2.69, "correction_included_in_hse06_ev": 0.32, "bonds_of_the_added_Be": "N at 1.67, N at 1.68, N at 1.76, N at 1.85 Å", "atoms_with_most_spin": [{"atom": "N63", "spin": 0.65, "from_the_added_atom_angstrom": 1.8, "bonds": "Si at 1.72, Be at 1.76, Si at 1.79 Å"}, {"atom": "N17", "spin": 0.19, "from_the_added_atom_angstrom": 3.3, "bonds": "Si at 1.70, Si at 1.74, Si at 1.76 Å"}], "other_minima": [{"uncorrected_energy_over_this_in_hse06_ev": -0.06, "unpaired_electrons": 1, "carriers": "some trapped elsewhere in the film"}], "unpaired_electrons_tried_in_either_method": [1], "starts": {"HSE06": 3, "r²SCAN": 8}, "largest_force_ev_per_angstrom": 0.04}, {"charge": "−2", "unpaired_electrons": 0, "lowest_of_the_charges_tried_at_fermi_levels": "above 0.96 eV", "formation_energy_in_r2scan_ev": 3.24, "correction_included_in_hse06_ev": 1.03, "bonds_of_the_added_Be": "N at 1.67, N at 1.69, N at 1.70, N at 1.96 Å", "unpaired_electrons_tried_in_either_method": [0], "starts": {"HSE06": 3, "r²SCAN": 6}, "largest_force_ev_per_angstrom": 0.017}]}